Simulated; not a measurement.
{"reaction": "RuHCl2 → RuCl + HCl", "what": "Reductive elimination of H–Cl from dichlorohydridoruthenium, in the gas", "about": "Each species is calculated as one uncharged molecule in vacuum, in its lowest form found, whatever its form in a real solid, liquid or vapour. Molecules are chosen to fill series, and some have never been made.", "series": ["Reductive elimination of H–Cl from MHCl2, in the gas", "Reductive elimination of H–X from RuHX2, in the gas"], "method": {"program": "The DFT code, in Gaussian basis sets, with all electrons and scalar relativity (X2C).", "structures": "Shapes, conformers and spins were searched with the learned potential OrbMol-v2. The lowest few of each spin were then relaxed in PBE0-D3(BJ), which also gave the harmonic vibrations. That used x2c-TZVPPall on C and H, and the energies' basis on other atoms.", "energies": "Single points on those structures, each with a search for lower electronic states, in x2c-TZVPPall (quadruple zeta from K on) with added diffuse functions, and with no counterpoise correction. Open shells are unrestricted, and so is a singlet where that lowers it. Each species has the spin that is lowest in ωB97M-V, which is the main method. ωB97M(2) is a double hybrid. Its second-order term can fail badly for a partly filled d shell, above all in the first row.", "CCSD(T)": "On restricted Hartree–Fock orbitals, in x2c-TZVPPall, plus MP2's change on going to x2c-QZVPPall with added diffuse functions. Hf to Hg instead have cc-pwCVTZ-PP and cc-pwCVQZ-PP, with core potentials. The valence is correlated, with any shells just under it, and the rest is frozen. It isn't extrapolated to a complete basis. Where CCSD(T)'s reference wasn't Hartree–Fock's lowest determinant, both runs of MP2 kept that reference, by maximum overlap. ", "thermal_terms": "An ideal gas at 1 bar, of rigid rotors with PBE0-D3(BJ)'s unscaled harmonic vibrations. The entropy of modes under about 100 cm⁻¹ is damped by Grimme's formula. Only one conformer counts, so entropies and free energies of floppy molecules are rough. All the methods share these terms, and the spin–orbit shift.", "charges_and_bond_orders": "Intrinsic charges and spin populations come from the DFT code's own form of intrinsic atomic orbitals, and bond orders are Wiberg–Mayer indices in similar orbitals.", "spin_orbit_coupling": "Its shift is that of self-consistent two-component PBE0, in a triple-zeta basis with spin–orbit core potentials on heavy atoms. A light degenerate radical has its first-order lowering instead, and a free F, Cl or Br atom has its hydride's shift plus that lowering (an atom's from the DFT code's built-in PBE atom)."}, "check_against_measurements": "This reaction counts as unchecked, as the check had too few cases like it. On 16 measured enthalpies of reductive elimination (of H2, CH4, SiH4 or a halogen, mostly from groups 13 and 14), ωB97M-V is off by a mean of 11 kJ/mol (3.7%), and passes the marks that were set beforehand.", "check_of_the_search": "Of 139 random reactions that were searched again, with 2.5 times the effort and other random starts, 0 of 263 species and 2 of 32 saddles came out over 4 kJ/mol lower. The largest fall in a barrier was 41 kJ/mol (13%). The reaction enthalpies moved by a mean of 0.1 kJ/mol (0.04%). That leaves out 1 whose repeat hadn't ended.", "doubts": ["RuCl has a degenerate ground state, whose spin–orbit lowering (about 17 kJ/mol to first order) is treated only roughly, and may be missed in part or wholly. Every method shares that error.", "Some of these results are doubtful; see the notes after them."], "products_less_reactants": {"enthalpy_at_298_K_kJ_per_mol": {"ωB97M-V": 179.7, "PBE0-D3(BJ)": 205.7, "r²SCAN-D4": 242.1, "ωB97M(2)": 199.6, "CCSD(T)": 207.2}, "agreement": "The 5 values agree on its sign. They span 62 kJ/mol, or 35% of ωB97M-V's.", "its_parts_kJ_per_mol": {"ωB97M-V electronic energy": 180.7, "spin–orbit shift": -1.3, "PBE0-D3(BJ) zero-point energy": -2.0, "heating to 298 K": 2.4}, "PBE0-D3(BJ)_entropy_at_298_K_J_per_mol_K": 119, "ωB97M-V_Gibbs_energy_at_1_bar_kJ_per_mol": {"298 K": 144, "500 K": 119, "700 K": 94}, "D3(BJ)_dispersion's_part_of_PBE0's_value_kJ_per_mol": 5.5}, "barrier": {"path": "One step, in the reactant's spin, in which a hydrogen moves from the centre to the ligand, which leaves. No other mechanism was searched, and one may be faster.", "no_result": "The learned potential OrbMol-v2 found a saddle point, but its DFT run failed. That doesn't show that there is none."}, "species": [{"species": "RuHCl2", "name": "dichlorohydridoruthenium", "formula": "HCl2Ru", "spin": "quartet", "⟨S²⟩_in_ωB97M-V": 3.767, "spins_tried": ["doublet", "quartet", "sextet"], "electronic_energies_of_other_low_spins_over_this_one_kJ_per_mol": {"broken-symmetry doublet (a mixture of spins, with ⟨S²⟩ = 1.72 in ωB97M-V)": {"ωB97M-V": 57.8, "PBE0-D3(BJ)": 57.3, "r²SCAN-D4": 51.3, "ωB97M(2)": 60.1}}, "starts_relaxed": {"by the learned potential": 42, "by DFT, until clearly higher": 15}, "in_PBE0-D3(BJ)": {"bonds_to_the_centre": [{"ligand": "H", "count": 1, "distances_Å": {"Ru–H": 1.556}, "bond_order": 0.88, "relaxed_force_constant_N_per_m": 273, "ligand's_intrinsic_charge_e": -0.01}, {"ligand": "Cl", "count": 2, "distances_Å": {"Ru–Cl": 2.21}, "bond_order": 0.82, "relaxed_force_constant_N_per_m": 257, "ligand's_intrinsic_charge_e": -0.4}], "angles_degrees": {"Cl–Ru–Cl": [172], "Cl–Ru–H": [94]}, "centre's_charge_e": {"intrinsic": 0.82, "Bader": 1.0}, "centre's_intrinsic_spin_population": 2.64, "dipole_moment_D": 0.4, "highest_filled_level_eV": -8.11, "orbital_gap_eV": 4.14, "zero_point_energy_kJ_per_mol": 22.1, "entropy_at_298_K_J_per_mol_K": 319, "strongest_harmonic_infrared_bands_[cm⁻¹,km/mol]": [[373, 1], [426, 152], [548, 7], [2160, 5]], "atoms_Å": "Ru 0.000 0.000 0.000; H 0.411 -1.476 0.272; Cl -2.139 -0.349 0.434; Cl 2.056 0.647 -0.489"}}, {"species": "RuCl", "name": "ruthenium monochloride", "formula": "ClRu", "spin": "quartet", "⟨S²⟩_in_ωB97M-V": 3.757, "spins_tried": ["doublet", "quartet", "sextet"], "electronic_energies_of_other_low_spins_over_this_one_kJ_per_mol": {"broken-symmetry doublet (a mixture of spins, with ⟨S²⟩ = 1.74 in ωB97M-V)": {"ωB97M-V": 61.5, "PBE0-D3(BJ)": 63.8, "r²SCAN-D4": 59.2, "ωB97M(2)": 64.7}}, "starts_relaxed": {"by the learned potential": 30, "by DFT, until clearly higher": 3}, "in_PBE0-D3(BJ)": {"bonds_to_the_centre": [{"ligand": "Cl", "count": 1, "distances_Å": {"Ru–Cl": 2.254}, "bond_order": 0.85, "relaxed_force_constant_N_per_m": 197, "ligand's_intrinsic_charge_e": -0.51}], "centre's_charge_e": {"intrinsic": 0.51, "Bader": 0.56}, "centre's_intrinsic_spin_population": 2.94, "dipole_moment_D": 4.83, "highest_filled_level_eV": -6.01, "orbital_gap_eV": 3.17, "zero_point_energy_kJ_per_mol": 2.1, "entropy_at_298_K_J_per_mol_K": 251, "strongest_harmonic_infrared_bands_[cm⁻¹,km/mol]": [[357, 39]], "atoms_Å": "Ru 0.000 0.000 0.000; Cl 0.236 1.009 2.002"}}, {"species": "HCl", "name": "hydrogen chloride", "formula": "HCl", "smiles": "Cl", "spin": "singlet"}], "notes_on_the_results": {"doubts": ["ωB97M-V's reaction energy is 28 kJ/mol below CCSD(T)'s 208 (both electronic), so the main value is unsure.", "The DFT code warned of RuCl in CCSD(T) (reference not lowest), so that method's value is less sure."]}, "run_times": ["search over shapes, conformers and spins, with the learned potential OrbMol-v2, 3 runs (2 to 4 atoms): 9 to 29 s each on 4 vCPUs (AMD EPYC).", "PBE0-D3(BJ) relaxations and vibrations, in the DFT code, 3 runs (2 to 4 atoms): 4 to 1,259 s each on 4 vCPUs (AMD EPYC).", "single points in four functionals, with PBE0's charges and bond orders, in the DFT code, 5 runs (2 to 4 atoms): 8 to 188 s each on 4 vCPUs (AMD EPYC).", "PBE0 single points without and with spin–orbit coupling, in the DFT code, 3 runs (2 to 4 atoms): 3 to 30 s each on 4 vCPUs (AMD EPYC).", "CCSD(T) in a triple-zeta basis, and MP2 in a quadruple-zeta one, in the DFT code (4 atoms): 68 s on 8 vCPUs (AMD EPYC).", "CCSD(T) in a triple-zeta basis, and MP2 in a quadruple-zeta one, in the DFT code, 3 runs (2 atoms): 3 to 106 s each on 4 vCPUs (AMD EPYC).", "search for the saddle point, with the learned potential OrbMol-v2 (4 atoms): 57 s on 4 vCPUs (AMD EPYC).", "PBE0-D3(BJ) saddle search and vibrations, in the DFT code (4 atoms): 275 s on 4 vCPUs (AMD EPYC)."]}